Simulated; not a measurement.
{"material": "amorphous Al₇₀B₂₅Zr₅ oxynitride with 23% N", "nominal_atomic_percent": {"Al": 29.56, "B": 10.56, "N": 13.29, "O": 44.48, "Zr": 2.11}, "how_its_cells_were_made": "The learned potential PET-MAD-S 1.6 cooled 6 melts of about 98 atoms (starting temperature 3200 to 4000 K) at 89 to 110 K/ps, with its pressure corrected to DFT's, to 45% of their starting temperature, and then to 300 K in a few ps. VASP, in r²SCAN+rVV10 without spin, then relaxed each glass's atoms and volume at 0 K. Springs kept the hot anions from pairing. So fast a quench leaves more disorder than a real glass has, and the composition may really crystallise or unmix.", "caution": "Some of these results are doubtful; see the notes after them.", "cell": "Number 2 of 6. One cell's values scatter about the glass's.", "atoms_in_the_cell": {"Al": 30, "B": 11, "N": 13, "O": 46, "Zr": 2}, "structure": {"method": "A learned potential's quench, last relaxed in r²SCAN+rVV10 by our DFT code.", "cubic_cell_side_angstrom": 10.287, "positions_angstrom": {"Al": [[8.02, 8.23, 0.79], [4.29, 4.26, 2.76], [4.49, 1.21, 1.78], [0.31, 2.99, 5.15], [5.57, 6.81, 7.15], [5.68, 1.59, 8.82], [9.48, 4.64, 0.0], [4.03, 7.73, 5.24], [5.04, 3.39, 6.11], [3.42, 2.87, 0.06], [8.69, 1.0, 10.0], [1.96, 5.78, 9.68], [2.4, 5.2, 5.18], [5.51, 0.33, 5.96], [7.52, 6.43, 8.97], [0.53, 2.13, 0.76], [0.69, 7.16, 1.33], [6.85, 5.36, 1.56], [8.62, 7.71, 6.24], [1.51, 0.88, 8.68], [2.13, 2.93, 3.02], [8.33, 9.88, 4.74], [2.36, 3.9, 7.69], [10.15, 9.99, 2.15], [6.53, 9.12, 8.69], [7.35, 3.7, 7.74], [3.59, 8.45, 8.76], [6.31, 5.24, 4.73], [9.98, 5.46, 7.24], [2.6, 1.37, 5.93]], "B": [[7.2, 7.57, 3.41], [6.18, 2.52, 3.62], [7.18, 2.56, 0.67], [4.23, 5.57, 9.2], [0.65, 9.66, 5.89], [9.45, 1.65, 7.26], [10.11, 7.49, 9.03], [2.55, 9.21, 2.31], [8.13, 1.57, 2.75], [1.91, 7.11, 3.43], [4.51, 9.17, 3.48]], "N": [[7.91, 1.6, 1.38], [7.8, 8.14, 4.52], [5.43, 3.7, 4.14], [7.12, 6.07, 3.33], [3.53, 6.76, 9.72], [2.44, 6.99, 4.74], [7.13, 7.69, 7.61], [2.38, 7.76, 2.13], [3.38, 4.36, 9.29], [9.69, 9.24, 5.86], [3.95, 9.76, 2.25], [3.54, 2.81, 1.88], [8.52, 4.95, 8.57]], "O": [[0.97, 7.55, 9.77], [0.97, 4.42, 6.05], [7.74, 9.65, 9.89], [5.24, 6.43, 5.48], [10.2, 0.47, 0.59], [4.52, 9.53, 4.86], [0.63, 2.59, 2.36], [7.09, 0.5, 5.45], [2.47, 9.76, 8.72], [9.93, 0.93, 8.39], [10.2, 1.64, 6.12], [4.93, 5.61, 1.81], [1.89, 2.29, 4.64], [1.11, 5.04, 8.32], [9.61, 8.35, 1.69], [3.51, 4.38, 6.36], [8.35, 2.38, 7.29], [6.87, 8.3, 2.19], [4.7, 7.84, 3.41], [1.93, 1.98, 10.02], [7.55, 2.46, 3.63], [8.97, 0.49, 3.28], [4.16, 7.94, 7.12], [4.35, 1.67, 5.89], [1.88, 10.03, 5.91], [9.57, 3.89, 4.13], [6.76, 6.74, 0.31], [5.63, 2.95, 7.77], [9.11, 6.04, 5.76], [0.77, 5.42, 0.65], [6.66, 4.48, 6.27], [5.55, 1.43, 3.11], [4.65, 1.53, 10.24], [6.52, 3.7, 0.98], [5.76, 0.16, 7.78], [7.21, 2.12, 9.56], [2.7, 4.55, 3.57], [0.65, 6.56, 3.12], [1.52, 10.01, 2.65], [5.11, 8.78, 9.74], [8.67, 5.26, 1.47], [8.93, 7.37, 9.73], [10.06, 7.26, 7.68], [9.64, 2.94, 10.11], [5.44, 5.68, 8.51], [2.18, 2.12, 7.49]], "Zr": [[9.19, 5.65, 3.66], [4.71, 7.58, 1.24]]}}, "density": {"method": "The volume that VASP's r²SCAN+rVV10 gave after the learned potential's quench.", "known_error": "It was 4% from the measured density (root mean square) in 45 oxide glasses and dense films.", "g_per_cm3": 3.09}, "thermal_conductivity": {"method": "Calculated by the harmonic theory of Allen and Feldman, in r²SCAN+rVV10 without spin, by our plane-wave PAW DFT code. That relaxed the cell's atoms again at its volume, to 0.003 eV/Å, and found its force constants by perturbation theory, at 500 eV and Γ. They were interpolated to 4×4×4 wavevectors, with the long-ranged forces of the Born charges. A mode's diffusivity sums its couplings to the others by the heat flux, and we gave that sum's delta function a Gaussian's standard deviation of 1.6 meV, which is four spacings of the lower half of the modes. The modes have Bose–Einstein statistics, and the structure is frozen at every temperature. Anharmonicity, the long free paths of sound waves, any electrons' heat and a film's interfaces are left out.", "known_error": "It usually reads low, and it failed its check on films. For about 55 bulk oxide glasses at room temperature, it gave a median 0.8 of the measured value, and 0.65 to 1.1 for eight in ten. About a quarter of those were measured as diffusivities, which we multiplied by our own heat capacities. For 19 oxide and nitride films the median was 0.8 too, but that range was 0.5 to 1.6, and it predicted the changes between one laboratory's films no better than assuming none. In–Zn and In–Ga–Zn oxides read 0.45 to 0.75, and no oxide of Hf or Zr could be checked. Other temperatures are nearly unchecked, and the cold values can be much lower still, as Si₃N₄'s was at 100 K.", "at_300_k_w_per_m_k": 1.19, "along_x_y_and_z_at_300_k_w_per_m_k": [1.15, 1.1, 1.31], "by_temperature_w_per_m_k": {"100 K": 0.494, "150 K": 0.752, "200 K": 0.944, "250 K": 1.08, "300 K": 1.19, "400 K": 1.32, "500 K": 1.4, "600 K": 1.45}}, "dielectric_response": {"method": "Perturbation theory in r²SCAN+rVV10 by our DFT code, on a shifted 2×2×2 mesh, with the ions' part from the harmonic modes at Γ. One soft mode can dominate that part in a cell.", "known_error": "These weren't themselves checked against measurements. In 356 oxide cells both constants were a median 2% above those of a method in VASP, whose static constant erred by about 25% against measured oxides. That one was 1.6 to 1.8 times too high for five of nine films with much La or Zr, and only 0.4 to 0.6 of the four highest measured constants, those of Nb₂O₅, SrTa₂O₆, LaLuO₃ and a bismuth borate.", "electronic_dielectric_constant": 3.17, "static_dielectric_constant": 8.9, "mean_born_charges_e": {"Al": 2.77, "B": 2.05, "N": -2.14, "O": -1.89, "Zr": 4.44}}, "notes_on_the_results": {"caution": ["In this cell, as last relaxed in r²SCAN+rVV10 by our DFT code, boron has only two neighbours within 2 Å at 1 of 11 sites. The learned potential's fast quench often leaves such atoms, which a real glass needn't have. In r²SCAN+rVV10, cells with them typically have a harmonic mode at 1,800 to 2,100 cm⁻¹, which cells without them lack."]}, "run_times": ["r²SCAN+rVV10 relaxation, perturbation theory with a field and Allen–Feldman sums in our DFT code (102 atoms): 436 s on 16 vCPUs (AMD EPYC)."]}